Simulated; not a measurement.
{"formula": "La6FeAs2", "space_group": "P-62m", "property": "relaxed structure and formation energy", "method": {"name": "r²SCAN+rVV10", "program": "dft"}, "notes": ["A learned potential took the relaxation's first steps, and DFT finished it. No distortion of lower symmetry was looked for, except any that an order of spins or orbitals brings, so the crystal may be unstable against one.", "The hull is built from a list of measured and predicted phases of these elements, in the same method. Most of those were relaxed by a learned potential and then loosely by DFT, which in a few left the potential's cell as it was.", "In our tests the cohesive energies of 22 transition metals missed by 0.4 eV per atom on average, and a compound carries its elements' errors in proportion.", "The states at the Fermi level are averaged over about 0.1 eV.", "A label such as La1 counts that element's sites, in the structure's order.", "The formation energy is relative to double hcp La, ferromagnetic bcc Fe and grey As.", "Our list of phases has no other structure of this formula, so none was compared.", "r²SCAN puts the magnetic metals Cr, Fe and Co too low in energy beside many of their compounds, so one that has been made can seem unstable, most of all where that element is among its competing phases. In our tests, the formation energies of CoSb, Co₂P, Zr₂Co, HfCo₂, FeGe, FeSi and Cr₃Si lay about 0.1 to 0.2 eV per atom above measured ones, but those of Pt's alloys with Cr or Fe (CrPt₃, FePt, FePt₃ and Fe₃Pt) lay about as far below.", "r²SCAN+rVV10 can give a metal moments that are too large, or that the real one lacks, and can choose the wrong order."], "caution": "Some of these results are doubtful; see the notes after them.", "structure": {"cell": {"a": 8.043, "c": 4.452}, "sites": [["La", "3f", 0.436, 0, 0], ["La", "3g", 0.7664, 0, 0.5], ["Fe", "1a", 0, 0, 0], ["As", "2d", "1/3", "2/3", 0.5]], "relaxed_in": "r²SCAN+rVV10", "before_relaxation": {"source": "a calculated one from the Alexandria database", "space_group": "P-62m", "cell": {"a": 8.184, "c": 4.263}, "sites": [["La", "3f", 0.4306, 0, 0], ["La", "3g", 0.7658, 0, 0.5], ["Fe", "1a", 0, 0, 0], ["As", "2d", "1/3", "2/3", 0.5]]}}, "values": {"formation_energy_eV_per_atom": -0.723, "energy_above_hull_meV_per_atom": 93, "cohesive_energy_eV_per_atom": 4.77, "band_gap_eV": 0.0, "states_at_fermi_level_per_eV_per_atom": 0.95, "unenhanced_sommerfeld_coefficient_mJ_per_K2_per_mol_of_atoms": 2.23, "density_g_per_cm3": 6.92, "volume_Å3_per_atom": 27.72, "magnetic_order": "antiferromagnetic", "kind_of_order_is_decided_in_this_method": true, "net_moment_μB_per_formula_unit": 0.0, "dimensions_of_bonding": 3, "is_polar": false, "nearest_neighbours_Å": {"La–Fe": 2.91, "La–As": 3.16}, "neighbours": {"La1": "4 As at 3.26 Å, 6 La (2 at 3.47 and 4 at 3.77 Å) and 1 Fe at 3.51 Å", "La2": "2 Fe at 2.91 Å, 2 As at 3.16 Å and 8 La (2 at 3.25, 2 at 3.47 and 4 at 3.77 Å)", "Fe": "9 La (6 at 2.91 and 3 at 3.51 Å)", "As": "9 La (3 at 3.16 and 6 at 3.26 Å) [AsLa₉ tricapped trigonal prism]"}, "lowest_mixture_of_other_formulas": [{"formula": "LaAs", "space_group": "Fm-3m", "share_of_atoms": 0.444, "formation_energy_eV_per_atom": -1.834, "structure_is_from": "the Materials Project"}, {"formula": "La", "share_of_atoms": 0.444}, {"formula": "Fe", "share_of_atoms": 0.111}], "energy_above_that_mixture_meV_per_atom": 93}, "notes_on_the_results": {"notes": ["Through its 4 As, La1 shares edges with 8 La, and corners with 16 La (La–As–La 72 to 137°). Through its 2 As, La2 shares edges with 2 La, and corners with 12 La (La–As–La 72 to 137°). That count leaves out Fe.", "In its magnetic order, a distortion shifts atoms by up to 0.01 Å, which is averaged out in the structure that is given."], "on_the_method": {"known_error": "On compounds with a large volume per atom in our tests, it missed measured formation enthalpies by 0.06 eV per atom and volumes by 1.7% on average. Its competing phases and elements may have used any of our builds. Put on one zero, their energies agreed within 0.13 meV per atom in nine of ten, but about one magnetic run in fifty ended in another state."}}, "run_times": {"relaxation_and_ground_state": ["The learned potential PET-OMat, first guess at the structure, which DFT may not use (9 atoms): 9 s on 4 vCPUs (Intel Xeon).", "r²SCAN+rVV10 single point, 4 runs (9 atoms): from 15 s (225 k-points, light settings) to 36 s (225 k-points, spin-polarised, light settings) on 4 vCPUs (AMD EPYC), summing to 1.9 min.", "r²SCAN+rVV10 single point, 8 runs (spin-polarised): from 15 s (18 atoms, 5×5×5 k-mesh, light settings) to 54 s (18 atoms, 180 k-points, light settings) on 16 vCPUs, summing to 3.7 min.", "r²SCAN+rVV10 relaxation, 3 runs (spin-polarised): from 19 s (9 atoms, 225 k-points, 2 steps) to 49 s (18 atoms, 75 k-points, 4 steps) on 16 vCPUs (AMD EPYC), summing to 1.7 min.", "r²SCAN+rVV10 single point with band energies (18 atoms, 180 k-points, bands at 101 k-points, spin-polarised): 4.1 min on 16 vCPUs (Intel Xeon).", "Together these used 2.7 vCPU-hours."]}}